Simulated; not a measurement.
{"formula": "Rb4AuBrCl2", "space_group": "I4/mmm", "property": "effective masses", "method": {"name": "r²SCAN+rVV10 without spin–orbit coupling or phonons, as the bare bands' conductivity masses, averaged over each edge's carriers at 300 K", "program": "The DFT code and BoltzTraP2 26.3.1", "known_error": "In our tests against HSE06 with spin–orbit coupling, r²SCAN's mean masses were 8% off for the electrons of 12 semiconductors and 13% off for the holes of nine, which were mostly too light."}, "notes": ["A carrier's mass is the harmonic mean over directions.", "The distance to the next band is the least at one k-point, among the states within 0.1 eV of the edge.", "Spin–orbit coupling on its heavy atoms can change the masses markedly.", "Coordinates of k are in the reciprocal axes of the conventional cell.", "The remaining notes are on the crystal's structure and ground state.", "In our tests on compounds of Rh, Ir, Pd, Pt or Au with oxygen or a halogen, the gap in r²SCAN+rVV10 was typically 30 to 50% narrower than HSE06's, which may itself be too wide.", "With spin–orbit coupling a gap in r²SCAN+rVV10 is usually too narrow, so it needn't be nearer the real one than the gap without."], "structure": {"cell": {"a": 6.704, "c": 13.417}, "sites": [["Rb", "4c", 0, 0.5, 0], ["Rb", "4e", 0, 0, 0.2506], ["Au", "2a", 0, 0, 0], ["Br", "2b", 0, 0, 0.5], ["Cl", "4d", 0, 0.5, 0.25]], "relaxed_in": "r²SCAN+rVV10", "starting_structure": "a calculated one from the Alexandria database"}, "values": {"electron_mass_mₑ": 0.89, "electron_masses_by_direction_mₑ": {"in the ab plane": 0.61, "along c": 11}, "electron_density_of_states_mass_mₑ": 3.4, "effective_density_of_conduction_states_at_300_K_per_cm3": 1.6e+20, "conduction_bottom_at": "zone-boundary point k = (0.5, 0, 0.5)", "distance_to_the_next_conduction_band_eV": 0.35, "hole_mass_mₑ": 1.7, "hole_masses_by_direction_mₑ": {"in the ab plane": 1.2, "along c": 31}, "hole_density_of_states_mass_mₑ": 3.0, "effective_density_of_valence_states_at_300_K_per_cm3": 1.3e+20, "valence_top_at": "zone-boundary point k = (0.5, 0.5, 0.5)", "distance_to_the_next_valence_band_eV": 1.0}, "ground_state": {"method": "r²SCAN+rVV10", "program": "dft", "energy_above_hull_meV_per_atom": 45, "magnetic_order": "none"}, "run_times": {"this_property": ["r²SCAN+rVV10 single point with band energies (8 atoms, 32 k-points, bands at 27 k-points): 10 s on 4 vCPUs (Intel Xeon).", "r²SCAN+rVV10 single point with band energies, 5 runs (8 atoms, 32 k-points): from 5 s (bands at 257 k-points) to 14 s (bands at 320 k-points) on 16 vCPUs (AMD EPYC), summing to 44 s.", "BoltzTraP2, band interpolation and Boltzmann transport (8 atoms, 4 bands, 670 irreducible k-points): 11 s on 4 vCPUs (Intel Xeon).", "Together these used 13 vCPU-minutes."]}}